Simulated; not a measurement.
{"formula": "P2Te2S9", "space_group": "Cc", "property": "effective masses", "method": {"name": "r²SCAN+rVV10 without spin–orbit coupling or phonons, as the bare bands' conductivity masses, averaged over each edge's carriers at 300 K", "program": "The DFT code and BoltzTraP2 26.3.1", "known_error": "In our tests against HSE06 with spin–orbit coupling, r²SCAN's mean masses were 8% off for the electrons of 12 semiconductors and 13% off for the holes of nine, which were mostly too light."}, "notes": ["A carrier's mass is the harmonic mean over directions.", "The distance to the next band is the least at one k-point, among the states within 0.1 eV of the edge.", "Spin–orbit coupling on its heavy atoms can change the masses markedly.", "Coordinates of k are in the reciprocal axes of the conventional cell.", "The remaining notes are on the crystal's structure and ground state.", "The gap in r²SCAN+rVV10 is typically 20 to 30% too narrow, by our tests."], "values": {"electron_mass_mₑ": 2.6, "electron_masses_by_direction_mₑ": {"at 2° from the normal to the ab plane": 1.6, "at 2° from a": 2.3, "along b": 12}, "electron_density_of_states_mass_mₑ": 3.4, "effective_density_of_conduction_states_at_300_K_per_cm3": 1.5e+20, "conduction_bottom_at": "zone-boundary point k = (0.5, 0.5, 0)", "distance_to_the_next_conduction_band_eV": 0.03, "hole_mass_mₑ": 2.6, "hole_masses_by_direction_mₑ": {"at 23° from [10−1]": 1.6, "at 7° from [101]": 3.3, "along b": 4.0}, "hole_density_of_states_mass_mₑ": 4.7, "effective_density_of_valence_states_at_300_K_per_cm3": 2.6e+20, "valence_top_at": "Γ", "distance_to_the_next_valence_band_eV": 0.0}, "structure": {"cell": {"a": 6.777, "b": 16.405, "c": 11.543, "beta": 100.61}, "sites": [["P", "4a", 0, 0.1048, 0], ["P", "4a", 0.0895, 0.1822, 0.6116], ["Te", "4a", 0.3804, 0.2143, 0.3243], ["Te", "4a", 0.4237, 0.012, 0.5578], ["S", "4a", 0.0376, 0.1822, 0.436], ["S", "4a", 0.0514, 0.4159, 0.8929], ["S", "4a", 0.1015, 0.2245, 0.9933], ["S", "4a", 0.1328, 0.2988, 0.6866], ["S", "4a", 0.1326, 0.0745, 0.1666], ["S", "4a", 0.1574, 0.0285, 0.899], ["S", "4a", 0.2098, 0.4017, 0.4382], ["S", "4a", 0.3771, 0.1347, 0.6743], ["S", "4a", 0.3857, 0.373, 0.1913]], "relaxed_in": "r²SCAN+rVV10", "starting_structure": "a calculated one from the Open Quantum Materials Database"}, "ground_state": {"method": "r²SCAN+rVV10", "program": "dft", "energy_above_hull_meV_per_atom": 56, "magnetic_order": "none"}, "run_times": {"this_property": ["r²SCAN+rVV10 single point with band energies, 6 runs (26 atoms, 16 k-points): from 17 s (bands at 33 k-points) to 94 s (bands at 320 k-points) on 16 vCPUs (AMD EPYC), summing to 5.5 min.", "BoltzTraP2, band interpolation and Boltzmann transport (26 atoms, 10 bands, 638 irreducible k-points): 15 s on 4 vCPUs (Intel Xeon).", "Together these used 90 vCPU-minutes."]}}